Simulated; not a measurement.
{"what": "The passage of one C atom through graphene with a divacancy whose 4 rim atoms are replaced by N and O in turn.", "series": ["Non-metal atoms through graphene with a divacancy whose 4 rim atoms are replaced by N and O in turn (the atom changes)", "C atoms through openings in graphene (the opening changes)"], "method": "Plane-wave PAW DFT in VASP 6.6.1, with Gaussian smearing of 0.05 eV, and a correction of the energy for the cell's dipole. Structures, and every value that names no other method, are from r²SCAN+rVV10 on a shifted 2×2 k-mesh, at its own lattice constant. Structures, paths and vibrations are on quicker settings (450 eV, coarser grids and softer datasets), and the values under energies are single points at 500 eV. At each minimum and top the next lower total moment was tried too. So was the next higher, if the free guest and the empty sheet have that much, if moments were opposed, or if the gap for turning a spin was under 1.2 eV. Where a low-lying state had two or more unpaired electrons on separate atoms, one start with those opposed was tried as well. The values of HSE06+D3(BJ), rev-vdW-DF2, RPBE+D3(0) are single points at those structures, from r²SCAN+rVV10's lowest spin state and any of another total within 0.4 eV, and not their own minima or saddles. D3 is added by the library dftd3, with no three-body term. Each value under energies includes the change that r²SCAN+rVV10 gave on a shifted 4×4 k-mesh. The periodic cell is neutral, with one guest, and the sheet free-standing, with no substrate or field. Spin is collinear, with no spin–orbit coupling. Energies are static, with no zero-point or thermal terms, except where they say so.", "search": "The learned potential PET-MAD-S 1.6 proposed the structures: it dropped the atom on up to ten spots of each face (or of one, where they're alike) and put it at 16 random places in the sheet, all within 2.5 Å of the defect's middle, and relaxed 3 ways through, of which 1 had its minima relaxed in DFT. The minima and tops given here were then relaxed in r²SCAN+rVV10, with every atom free and the cell fixed, by our own optimiser. A hop's images were roughly relaxed across it, each with a spring to its proposed place, and its saddle was then converged with no spring. A saddle's order was tested only in the guest's own vibrations. The atom was also dropped into the widest channel in r²SCAN+rVV10 itself, and straight over the potential's best landing if that lay within the sheet and no other drop had reached it. The potential disfavours an unbonded atom, so DFT also tried it in the widest straight channel, which promised no lower way. The path is the lowest over all those hops, which may be joined through copies by symmetry. Hops that looked far lower than the highest weren't climbed. No path was tried on which the atom stays behind in place of one of the sheet's, or carries one away, so a lower route may exist.", "lab_check": "This kind missed its only measured barrier: r²SCAN+rVV10 gives 4.2 eV for H through flat graphene, four times the 1.0 eV that one lab infers for it (Sun et al., arXiv:1912.09220), perhaps of another process. H's binding to graphene is within 3% of a value inferred from its lifetime on graphite, and Si's bond in graphene's vacancy within 4% of its imaged length. Six of seven observed sites or moments are right. The exception is H on h-BN, which is seen on B in a thin film, and here rests unbonded. Nothing is checked for the chalcogenides, or for a barrier at a defect.", "known_errors": "The search can miss a lower path or minimum. Two random cases that were searched again, harder and from another seed, gave the same within 1 meV, which is too few to say how often. The cell's size is still untested for atoms. The other functionals are at the main one's lattice constant, so part of their spread is strain. In graphene and h-BN, RPBE gains about 0.8 eV for each Å by which the sheet's bonds lengthen in all, which can be most of a low barrier, and rev-vdW-DF2 a third of that. ", "definitions": "A minimum counts if the guest has pulled none of the sheet's atoms from its place and lies within 3.3 Å of the defect's axis, or else only where no other was found. A landing is the lowest such one that an atom dropped from that side relaxed into, which can lie within the sheet, or any lower one on the paths at over 0.5 Å from the middle on that side, if the way from there has the same top. A barrier is the path's top over that landing, so it leaves out the energy to get away again afterwards. The binding energy is the free atom's and the empty sheet's, less that of the deepest minimum that counts, which needn't lie on the path. A height is over the sheet's middle plane, as that lies about the atom. ", "empty_sheet": {"cell": "C66O2N2", "lattice_constant_A": 2.456, "faces_are_alike": true, "widest_straight_channel_radius_to_the_nuclei_A": 1.88, "buckling_A": 0.01, "cell_moment_muB": 0, "about": "It was relaxed from the lowest form that an earlier search, in our DFT code, had found from starts near the plain cut. One whose atoms have hopped to other sites could be lower.", "largest_move_as_the_opening_relaxed_A": 0.11}, "free_atom_moment_muB": {"r²SCAN+rVV10": 2.0, "HSE06+D3(BJ)": 2.0, "rev-vdW-DF2": 2.0, "RPBE+D3(0)": 2.0}, "outcome": "In r²SCAN+rVV10 the top lies 2.0 eV under the free atom, so the barrier and any rate are only those of moving between two bound sites, and not of getting free. In r²SCAN+rVV10 the cell's moment is 2 μB at the upper landing and 0 at the top, so the barrier assumes that the spin changes freely on the way. In r²SCAN+rVV10 the opening holds the atom 2.1 eV more tightly than the perfect sheet's face does, so getting away costs more than passing. The guest is one of the sheet's own elements, so it can fill an empty site, or change places with one of the sheet's atoms. Only its own passage was searched, and such an exchange may be far easier, so no rate is given.", "energies": {"barrier_from_above_eV": {"r²SCAN+rVV10": 1.1, "HSE06+D3(BJ)": 1.02, "rev-vdW-DF2": 0.94, "RPBE+D3(0)": 1.25}, "binding_energy_eV": {"r²SCAN+rVV10": 3.11, "HSE06+D3(BJ)": 3.11, "rev-vdW-DF2": 3.21, "RPBE+D3(0)": 3.02}, "top_over_the_free_atom_eV": {"r²SCAN+rVV10": -2.0, "HSE06+D3(BJ)": -2.09, "rev-vdW-DF2": -2.27, "RPBE+D3(0)": -1.77}, "deepest_minimum_over_an_adatom_on_the_perfect_sheet_eV": {"r²SCAN+rVV10": -2.1, "HSE06+D3(BJ)": -2.14, "rev-vdW-DF2": -1.87, "RPBE+D3(0)": -1.88}, "top_over_an_adatom_on_the_perfect_sheet_eV": {"r²SCAN+rVV10": -1.0, "HSE06+D3(BJ)": -1.12, "rev-vdW-DF2": -0.94, "RPBE+D3(0)": -0.63}}, "agreement": {"barrier_from_above": "The 4 functionals span 0.31 eV (28% of r²SCAN+rVV10's value), and agree on the sign.", "binding_energy": "The 4 functionals span 0.19 eV (6% of r²SCAN+rVV10's value), and agree on the sign.", "top_over_the_free_atom": "The 4 functionals span 0.50 eV (25% of r²SCAN+rVV10's value), and agree on the sign."}, "the_guest's_vibrations_per_cm": {"about": "Harmonic, and negative where imaginary. The sheet is held still, so the top's lowest, which is taken as the one along the path, can be real. Those under about 100, or 200 for H, are within the noise.", "at_the_landing_from_above": [215, 347, 1010], "at_the_top": [-195, 657, 1067]}, "what_zero_point_energy_would_add_to_the_barrier_eV": 0.01, "landing_from_above": {"height_A": 1.43, "nearest_neighbours_A": {"N": [1.31]}, "moment_in_the_guest's_paw_sphere_muB": 0.5, "guest_bader_charge_e": 0.53, "largest_move_of_a_sheet_atom_A": 0.64, "cell_moment_muB": {"r²SCAN+rVV10": 2.0, "HSE06+D3(BJ)": 2.0, "rev-vdW-DF2": 1.4, "RPBE+D3(0)": 1.58}}, "top_of_the_path": {"height_A": 0.0, "nearest_neighbours_A": {"N": [1.32], "O": [1.49]}, "moment_in_the_guest's_paw_sphere_muB": 0.0, "guest_bader_charge_e": 0.99, "largest_move_of_a_sheet_atom_A": 0.14, "cell_moment_muB": 0, "energy_of_deforming_the_sheet_alone_eV": 1.25}, "held_in_the_widest_channel": {"about": "In r²SCAN+rVV10 on the quicker settings, with the atom held at the height at which that is narrowest, and all else roughly relaxed on a spring. It needn't be a minimum or a saddle.", "over_the_free_atom_eV": -1.46}, "lower_minimum_with_an_atom_of_the_sheet_out_of_its_place": {"under_the_deepest_that_counts_on_the_quicker_settings_eV": 4.02, "height_A": -0.34, "from_the_axis_A": 1.96, "nearest_neighbours_A": {"O": [1.23], "C": [1.47, 1.5]}, "sheet_bonds_opened": ["C–O from 1.37 to 2.38 Å", "C–O from 1.37 to 2.36 Å"]}, "path": {"about": "From above to below, in r²SCAN+rVV10 on the quicker settings and the coarser mesh. Energies count from the landing from above, and the images' include the smearing's entropy. Images are only roughly relaxed, on springs, and can lie a few per cent over a saddle. Of two humps in a hop that mirror each other only one was climbed.", "steps": [{"minimum_eV": 0.0, "height_A": 1.43, "nearest_neighbours_A": {"N": [1.31]}}, {"hop": "climbed", "top_eV": 1.08, "images_height_A": [1.43, 1.1, 0.68, 0.0, -0.69, -1.1, -1.43], "images_eV": [0.0, 0.19, 0.7, 1.08, 0.7, 0.18, 0.0], "images_cell_moment_muB": [2.0, 2.0, 0.0, 0.0, 0.0, 2.0, 2.0]}, {"minimum_eV": 0.0, "height_A": -1.43, "nearest_neighbours_A": {"N": [1.31]}}], "crosses_this_far_from_the_axis_A": 0.7}, "structures": {"about": "Cartesian positions in Å, from r²SCAN+rVV10, of the guest and then of 24 of the sheet's atoms about its way.", "cell": [[14.737, 0.0, 0.0], [-7.368, 12.762, 0.0], [0.0, 0.0, 14.0]], "empty": ["C -1.79 2.49 0.00", "O -0.58 1.84 0.00", "C -1.82 3.90 0.00", "C 1.82 -3.90 0.00", "O 0.58 -1.84 0.00", "C 1.79 -2.49 0.00", "N 1.84 0.40 0.00", "C 2.99 -0.27 0.00", "C 0.62 2.51 0.00", "C 1.85 1.75 0.00", "C 0.63 3.90 0.00", "C 2.98 -1.73 0.00", "C 4.24 -2.45 0.00", "C 4.28 0.38 0.00", "C 3.07 2.50 0.00", "C 4.30 1.79 0.00", "C -3.07 -2.50 0.00", "C -2.99 0.27 0.00", "N -1.84 -0.40 0.00", "C -2.98 1.73 0.00", "C -0.63 -3.90 0.00", "C 0.61 -4.62 0.00", "C -1.85 -1.75 0.00", "C -0.62 -2.51 0.00"], "landing_from_above": ["C 1.14 -0.01 1.61", "C -1.79 2.50 0.06", "O -0.59 1.85 0.15", "C -1.83 3.90 0.02", "C 1.82 -3.90 -0.06", "O 0.59 -1.84 -0.14", "C 1.79 -2.51 -0.04", "N 1.90 0.43 0.64", "C 3.05 -0.33 0.19", "C 0.61 2.52 0.14", "C 1.82 1.82 0.24", "C 0.62 3.92 0.03", "C 2.99 -1.74 0.06", "C 4.25 -2.46 0.00", "C 4.27 0.36 0.11", "C 3.05 2.50 0.13", "C 4.29 1.79 0.13", "C -3.06 -2.49 -0.08", "C -2.99 0.27 -0.03", "N -1.84 -0.40 -0.08", "C -2.98 1.73 0.01", "C -0.62 -3.90 -0.09", "C 0.60 -4.63 -0.08", "C -1.84 -1.75 -0.09", "C -0.62 -2.50 -0.11"], "top_of_the_path": ["C 0.63 -0.26 0.00", "C -1.83 2.51 0.00", "O -0.62 1.86 0.00", "C -1.84 3.91 0.00", "C 1.84 -3.90 0.00", "O 0.67 -1.75 0.00", "C 1.91 -2.53 0.00", "N 1.82 0.30 0.00", "C 3.09 -0.37 0.00", "C 0.59 2.49 0.00", "C 1.79 1.76 0.00", "C 0.62 3.91 0.00", "C 3.07 -1.77 0.00", "C 4.31 -2.49 0.00", "C 4.29 0.35 0.00", "C 3.04 2.46 0.00", "C 4.29 1.78 0.00", "C -3.08 -2.48 0.00", "C -3.05 0.30 0.00", "N -1.91 -0.37 0.00", "C -3.02 1.75 0.00", "C -0.61 -3.86 0.00", "C 0.61 -4.61 0.00", "C -1.86 -1.70 0.00", "C -0.66 -2.46 0.00"]}, "run_times": ["r²SCAN+rVV10 relaxations of the perfect sheet's unit in VASP, at eight lattice constants (2 atoms): 292 s on 8 vCPUs (AMD EPYC).", "r²SCAN+rVV10 relaxation in VASP, with any trials of other spin states, 9 runs (70 to 71 atoms): 1,140 to 17,512 s each on 16 vCPUs (AMD EPYC, Intel Xeon).", "a search for resting places and paths, by the learned potential PET-MAD-S 1.6 (71 atoms): 320 s on 8 vCPUs (AMD EPYC).", "r²SCAN+rVV10 relaxation of one image across its path, in VASP, 7 runs (71 atoms): 2,151 to 6,498 s each on 16 vCPUs (AMD EPYC, Intel Xeon).", "r²SCAN+rVV10 search for a saddle in VASP, with the guest's vibrations and any trials of other spin states there (71 atoms): 4,404 s on 16 vCPUs (AMD EPYC).", "single points in VASP, with any trials of other spin states, by r²SCAN+rVV10, rev-vdW-DF2, RPBE+D3(0), 3 runs (70 to 71 atoms): 3,869 to 11,971 s each on 16 vCPUs (AMD EPYC).", "single points in VASP, with any trials of other spin states, by r²SCAN+rVV10, HSE06+D3(BJ), 3 runs (70 to 71 atoms): 2,353 to 9,334 s each on 32 vCPUs (AMD EPYC).", "single points in VASP, with any trials of other spin states, by r²SCAN+rVV10 (70 atoms): 1,834 s on 16 vCPUs (AMD EPYC).", "the guest's vibrations by finite differences, in r²SCAN+rVV10, in VASP (71 atoms): 2,524 s on 16 vCPUs (AMD EPYC).", "single points in VASP, with any trials of other spin states, by r²SCAN+rVV10, rev-vdW-DF2, RPBE+D3(0) (1 atoms): 473 s on 8 vCPUs (AMD EPYC).", "single points in VASP, with any trials of other spin states, by r²SCAN+rVV10, HSE06+D3(BJ) (1 atoms): 333 s on 8 vCPUs (AMD EPYC).", "single points in VASP, with any trials of other spin states, by r²SCAN+rVV10 (1 atoms): 150 s on 8 vCPUs (AMD EPYC)."]}